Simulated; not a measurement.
{"material": "amorphous SiO₂/largely crystalline HfO₂ with an oxide layer of 75% Ti and 25% W", "family": "dipole layers between amorphous silica and largely crystalline hafnia", "design": {"dopant": "W", "codopant": "Ti", "share": 75}, "added_cations_1e14_per_cm2": {"Ti": 5.44, "W": 1.81}, "method": "Learned potentials made this structure. NEP89 quenched the two films, and PET-MAD relaxed them, and then, with every mass set to 25 u, melted the middle of the stack at 5000 K, held it at 3200 K for 4.5 ps, cooled it to 1400 K in 9 ps and then to 100 K, and relaxed it. r²SCAN at 500 eV (PAW, Γ point, dipole correction) then relaxed it for up to 12 steps, towards 0.12 eV/Å. Atoms tagged 0 stayed where the potentials put them, and those tagged 2 moved as one body. The undoped stacks' and crystalline oxides' values were calculated beforehand in the DFT code, with the same PAW files. A threshold shift is the vacuum step of a blank, which is the same stack with a layer of HfO₂, less this stack's.", "check_against_measurements": "This method missed its check: for six elements, differences between mean shifts were 0.32 V off, where 0.25 was allowed and predicting no change gives 0.44. That supports a large change's direction, and not its size. The other quantities are unchecked. Measured with Ti alone, in other stacks: about +0.25 V for 1 nm of its oxide (Maeng et al., Applied Physics Letters 96, 082905, 2010). No measured shift was compared for W.", "limits": "There is no silicon channel, gate metal or fixed charge, and the layer was put at the interface by hand. The potentials have no explicit long-range electrostatics. PET-MAD's energies favour large dipoles more than r²SCAN's do, so it probably exaggerates differences between layers. The slab's free faces can set its gap. The melt's height is fixed by an assumed volume for each oxide, which the added thickness mostly repeats.", "note": "This is one small glass. Its step scatters from glass to glass by 0.6 to 1.2 V, depending on the layer, so only the mean of many is a prediction. A state's shares are as the DFT code divides it among the atoms, and another division would give other shares.", "zero_of_the_shifts": "The blank only adds HfO₂ to HfO₂, which should shift nothing, yet its vacuum step lies 0.26 ± 0.05 V from that of the stack with no layer, for an unknown cause. So the zero of these shifts is unsure by about that much, and those from the blank were mostly more negative than the measured ones. This layer's mean shift is negative from the blank and positive from the stack with no layer, so the calculation doesn't show which way it moves a threshold.", "threshold_shift_of_all_cells_V": {"mean": -0.244, "standard_error": 0.078, "cells": 125, "mean_from_the_stack_with_no_layer": 0.011}, "r2SCAN": {"vacuum_step_hafnia_less_silica_eV": -0.427, "slab_gap_eV": 2.405, "highest_filled_state_shares": {"Si": 0.0, "O": 0.94, "Hf": 0.06, "Ti": 0.0, "W": 0.0}, "lowest_empty_state_shares": {"Si": 0.02, "O": 0.22, "Hf": 0.0, "Ti": 0.76, "W": 0.0}, "threshold_shift_V": -1.486, "largest_force_left_eV_per_angstrom": 0.107, "dopants": {"Ti": {"effective_coordination_number": 4.06, "oxygen_bond_angstrom": 1.851, "share_of_its_oxygens_on_Si": 0.43, "share_of_its_oxygens_on_Hf": 0.33}, "W": {"effective_coordination_number": 4.66, "oxygen_bond_angstrom": 1.836, "share_of_its_oxygens_on_Si": 0.2, "share_of_its_oxygens_on_Hf": 0.4}}, "Si_O_Si_bridges": 42, "oxygens_on_one_Si": 12, "O_O_bonds": 0}, "structure_from_the_learned_potentials": {"cell_angstrom": [10.5, 10.5, 30.0], "elements": "Si Si O O O O Si Si O Si Si Si O O Si O O O O O Si Si Si O Si Si O O Si Si O Si O O O O O Si Si O O O O O O O O O O O Si O Si O O O Si O O O Si O O O O O O O O Si Si O O O O O O O O Hf Hf O Hf Hf O O Hf O O Hf Hf O O O Hf O O O O O O O Hf O O Hf Hf Hf Hf O O Hf Hf O O O Hf Hf O O O O O O Hf O O Hf Hf O O O O Hf O O Hf O O O Hf O Hf O O O O Ti Ti Ti O Ti O O O Ti O O O O W O W O Ti O O O O O", "tags": "01010001011101111101010101100000111011110001101110110101101000011001101012222211222222211221121212121111111222211221222111212212121221111122111111111111111111111111111111", "positions_angstrom": [[0.085, 1.847, 6.549], [1.208, 9.889, 9.85], [5.733, 1.923, 9.212], [1.708, 2.892, 11.671], [9.48, 2.924, 5.918], [9.494, 8.159, 6.489], [8.336, 3.964, 6.545], [4.054, 10.471, 10.993], [6.788, 7.422, 6.259], [3.284, 2.869, 11.511], [6.684, 1.375, 10.354], [3.787, 2.878, 15.342], [6.843, 3.628, 5.97], [2.576, 6.663, 11.425], [3.958, 7.597, 11.533], [10.444, 6.699, 9.912], [4.892, 7.056, 12.706], [9.924, 2.431, 12.695], [8.656, 5.58, 6.44], [2.75, 10.459, 9.888], [0.212, 9.227, 6.84], [0.21, 3.417, 11.707], [4.4, 2.756, 8.817], [0.283, 4.889, 12.394], [8.275, 7.118, 6.921], [8.928, 7.416, 9.943], [5.71, 0.012, 10.672], [4.267, 8.167, 5.478], [3.259, 9.254, 6.228], [3.869, 7.798, 8.596], [1.657, 8.867, 6.117], [5.261, 3.991, 6.231], [6.75, 4.712, 13.348], [8.274, 6.782, 11.304], [4.373, 4.388, 15.157], [4.216, 2.88, 5.606], [7.675, 2.471, 13.95], [9.459, 9.85, 11.454], [8.563, 7.447, 12.778], [3.576, 3.386, 10.014], [1.594, 2.156, 6.0], [10.28, 0.24, 6.353], [2.362, 7.375, 9.024], [4.643, 7.745, 10.03], [3.748, 9.184, 11.92], [8.092, 7.309, 8.541], [8.216, 1.599, 9.721], [4.182, 3.791, 12.477], [3.784, 1.355, 11.77], [3.715, 9.208, 7.798], [0.039, 5.375, 13.913], [8.83, 9.031, 10.206], [5.203, 6.975, 6.157], [5.127, 10.015, 17.26], [8.313, 3.641, 8.125], [5.82, 9.255, 20.385], [8.837, 1.48, 13.376], [0.012, 2.103, 8.151], [0.126, 0.292, 10.724], [4.516, 6.73, 7.597], [3.172, 1.799, 6.277], [5.078, 5.465, 5.531], [3.427, 1.845, 7.888], [9.18, 6.306, 13.819], [10.0, 3.529, 10.259], [3.462, 0.288, 5.721], [4.916, 3.97, 7.843], [6.512, 2.36, 11.64], [8.447, 0.382, 12.238], [9.313, 2.744, 9.019], [1.454, 7.187, 10.332], [0.502, 9.185, 8.459], [7.96, 9.231, 16.294], [4.336, 4.274, 22.709], [1.86, 2.519, 24.467], [4.669, 6.024, 24.521], [9.918, 2.516, 24.522], [1.86, 6.021, 24.468], [1.485, 8.084, 16.682], [9.047, 2.421, 19.152], [3.226, 9.521, 22.994], [7.109, 9.522, 24.466], [5.814, 7.77, 24.096], [0.562, 4.266, 24.097], [4.336, 0.772, 22.71], [1.808, 7.771, 22.509], [0.561, 7.767, 24.096], [8.373, 6.246, 16.962], [6.038, 7.001, 15.711], [0.564, 0.767, 24.097], [8.477, 9.52, 22.994], [3.516, 7.985, 14.793], [5.727, 6.005, 20.51], [9.588, 0.768, 22.709], [0.744, 3.3, 16.656], [7.059, 7.767, 22.509], [0.855, 9.321, 19.725], [1.86, 9.519, 24.467], [2.573, 2.596, 20.738], [7.11, 6.022, 24.468], [5.985, 7.474, 18.421], [3.024, 9.543, 20.917], [6.807, 4.21, 20.427], [7.256, 8.016, 13.474], [2.955, 4.56, 18.916], [1.87, 7.781, 20.44], [1.61, 4.452, 20.394], [3.225, 6.023, 22.994], [5.811, 0.77, 24.096], [4.668, 9.52, 24.521], [7.106, 2.519, 24.466], [4.484, 9.482, 19.069], [9.455, 5.68, 18.719], [9.919, 6.018, 24.519], [1.809, 4.27, 22.511], [7.072, 1.175, 16.171], [8.475, 2.517, 22.995], [8.476, 6.018, 22.994], [4.666, 2.523, 24.522], [8.461, 9.274, 20.905], [3.455, 0.724, 19.106], [1.774, 2.468, 18.069], [9.586, 4.266, 22.71], [5.299, 3.035, 19.968], [3.226, 2.522, 22.994], [7.058, 0.769, 22.51], [0.578, 6.344, 19.912], [5.811, 4.271, 24.098], [9.467, 9.746, 19.29], [7.056, 4.272, 22.511], [8.109, 2.636, 20.87], [1.809, 0.772, 22.509], [9.587, 7.769, 22.707], [7.093, 7.713, 20.372], [5.498, 9.794, 14.537], [3.008, 6.045, 20.885], [3.805, 2.702, 18.691], [8.562, 7.895, 18.771], [4.337, 7.772, 22.708], [9.918, 9.518, 24.521], [1.83, 0.694, 20.363], [0.347, 5.084, 17.355], [4.324, 6.079, 19.091], [3.299, 7.841, 18.982], [3.628, 6.236, 16.891], [9.96, 4.172, 14.846], [10.368, 3.896, 19.663], [5.431, 0.575, 15.852], [5.563, 8.034, 14.147], [8.012, 4.258, 14.566], [8.007, 4.181, 18.751], [5.491, 5.248, 16.278], [1.187, 8.664, 10.901], [2.193, 2.942, 15.246], [10.171, 10.061, 17.275], [7.371, 7.646, 17.123], [4.298, 2.155, 16.743], [8.193, 0.622, 18.424], [9.658, 8.659, 12.591], [4.79, 1.989, 14.374], [8.796, 0.386, 16.482], [1.347, 6.05, 14.565], [2.44, 7.015, 15.769], [9.387, 0.707, 14.712], [5.79, 3.166, 13.072], [10.386, 1.087, 19.927], [7.018, 4.217, 15.967], [8.312, 5.971, 20.731], [5.318, 4.675, 17.948], [9.566, 2.216, 16.992]]}, "structure_after_r2SCAN": {"cell_angstrom": [10.5, 10.5, 30.0], "elements": "Si Si O O O O Si Si O Si Si Si O O Si O O O O O Si Si Si O Si Si O O Si Si O Si O O O O O Si Si O O O O O O O O O O O Si O Si O O O Si O O O Si O O O O O O O O Si Si O O O O O O O O Hf Hf O Hf Hf O O Hf O O Hf Hf O O O Hf O O O O O O O Hf O O Hf Hf Hf Hf O O Hf Hf O O O Hf Hf O O O O O O Hf O O Hf Hf O O O O Hf O O Hf O O O Hf O Hf O O O O Ti Ti Ti O Ti O O O Ti O O O O W O W O Ti O O O O O", "tags": "01010001011101111101010101100000111011110001101110110101101000011001101012222211222222211221121212121111111222211221222111212212121221111122111111111111111111111111111111", "positions_angstrom": [[0.085, 1.847, 6.549], [1.205, 9.894, 9.855], [5.733, 1.923, 9.212], [1.693, 2.89, 11.658], [9.48, 2.924, 5.918], [9.494, 8.159, 6.489], [8.336, 3.964, 6.545], [4.056, 10.481, 10.995], [6.788, 7.422, 6.259], [3.27, 2.876, 11.515], [6.683, 1.384, 10.358], [3.764, 2.976, 15.394], [6.843, 3.628, 5.97], [2.588, 6.68, 11.431], [3.974, 7.612, 11.546], [10.441, 6.72, 9.93], [4.92, 7.092, 12.718], [9.928, 2.427, 12.738], [8.656, 5.58, 6.44], [2.748, 10.468, 9.892], [0.212, 9.227, 6.84], [0.195, 3.411, 11.73], [4.4, 2.756, 8.817], [0.274, 4.887, 12.418], [8.275, 7.118, 6.921], [8.921, 7.433, 9.953], [5.71, 0.02, 10.677], [4.267, 8.167, 5.478], [3.259, 9.254, 6.228], [3.869, 7.798, 8.596], [1.657, 8.867, 6.117], [5.261, 3.991, 6.231], [6.71, 4.708, 13.362], [8.251, 6.814, 11.311], [4.366, 4.479, 15.2], [4.216, 2.88, 5.606], [7.651, 2.474, 13.966], [9.452, 9.871, 11.459], [8.544, 7.483, 12.784], [3.583, 3.385, 10.018], [1.594, 2.156, 6.0], [10.28, 0.24, 6.353], [2.362, 7.375, 9.024], [4.642, 7.76, 10.03], [3.754, 9.199, 11.926], [8.092, 7.309, 8.541], [8.214, 1.602, 9.718], [4.147, 3.809, 12.492], [3.784, 1.366, 11.775], [3.715, 9.208, 7.798], [0.012, 5.403, 13.927], [8.821, 9.051, 10.208], [5.203, 6.975, 6.157], [5.045, 10.125, 17.342], [8.313, 3.641, 8.125], [5.725, 9.338, 20.478], [8.83, 1.483, 13.424], [0.012, 2.103, 8.151], [0.121, 0.297, 10.725], [4.516, 6.73, 7.597], [3.172, 1.799, 6.277], [5.078, 5.465, 5.531], [3.427, 1.845, 7.888], [9.152, 6.325, 13.803], [9.985, 3.52, 10.277], [3.462, 0.288, 5.721], [4.916, 3.97, 7.843], [6.503, 2.376, 11.634], [8.448, 0.396, 12.267], [9.313, 2.744, 9.019], [1.462, 7.198, 10.342], [0.502, 9.185, 8.459], [7.903, 9.326, 16.392], [4.248, 4.357, 22.819], [1.772, 2.602, 24.577], [4.581, 6.107, 24.631], [9.831, 2.6, 24.632], [1.772, 6.104, 24.578], [1.482, 8.235, 16.645], [8.977, 2.52, 19.254], [3.138, 9.604, 23.104], [7.021, 9.605, 24.576], [5.726, 7.853, 24.206], [0.474, 4.349, 24.207], [4.248, 0.855, 22.82], [1.721, 7.854, 22.618], [0.474, 7.85, 24.205], [8.26, 6.326, 17.089], [5.99, 7.111, 15.757], [0.477, 0.85, 24.207], [8.389, 9.603, 23.104], [3.505, 8.042, 14.761], [5.648, 6.092, 20.579], [9.501, 0.851, 22.819], [0.693, 3.384, 16.703], [6.971, 7.85, 22.618], [0.757, 9.406, 19.876], [1.772, 9.602, 24.577], [2.493, 2.683, 20.827], [7.022, 6.106, 24.578], [5.885, 7.588, 18.502], [2.955, 9.617, 21.014], [6.739, 4.299, 20.54], [7.258, 8.074, 13.504], [2.893, 4.643, 19.009], [1.797, 7.859, 20.544], [1.549, 4.536, 20.495], [3.137, 6.106, 23.104], [5.724, 0.853, 24.206], [4.58, 9.603, 24.631], [7.019, 2.602, 24.576], [4.396, 9.566, 19.158], [9.379, 5.757, 18.823], [9.832, 6.101, 24.629], [1.721, 4.353, 22.621], [7.026, 1.25, 16.229], [8.388, 2.6, 23.105], [8.388, 6.101, 23.104], [4.578, 2.606, 24.632], [8.376, 9.365, 21.012], [3.372, 0.811, 19.202], [1.722, 2.572, 18.11], [9.498, 4.349, 22.82], [5.229, 3.149, 20.022], [3.138, 2.605, 23.104], [6.971, 0.852, 22.62], [0.512, 6.432, 19.986], [5.723, 4.354, 24.208], [9.383, 9.847, 19.411], [6.968, 4.355, 22.621], [8.044, 2.72, 20.967], [1.721, 0.855, 22.619], [9.499, 7.852, 22.817], [7.007, 7.811, 20.476], [5.477, 9.868, 14.588], [2.935, 6.129, 20.986], [3.73, 2.779, 18.754], [8.465, 8.012, 18.873], [4.25, 7.855, 22.817], [9.831, 9.601, 24.631], [1.756, 0.772, 20.477], [0.236, 5.138, 17.433], [4.248, 6.166, 19.164], [3.21, 7.919, 19.067], [3.553, 6.34, 16.924], [9.922, 4.212, 14.869], [10.304, 3.989, 19.763], [5.386, 0.647, 15.922], [5.556, 8.115, 14.175], [7.972, 4.263, 14.583], [7.926, 4.264, 18.855], [5.475, 5.351, 16.325], [1.197, 8.674, 10.907], [2.169, 3.06, 15.301], [10.113, 10.128, 17.375], [7.301, 7.76, 17.237], [4.26, 2.253, 16.799], [8.136, 0.724, 18.509], [9.659, 8.673, 12.584], [4.761, 2.074, 14.426], [8.763, 0.477, 16.574], [1.286, 6.114, 14.602], [2.41, 7.117, 15.764], [9.363, 0.737, 14.781], [5.757, 3.167, 13.071], [10.324, 1.185, 20.008], [6.991, 4.284, 15.991], [8.228, 6.062, 20.831], [5.254, 4.793, 17.985], [9.52, 2.294, 17.056]]}, "run_times": ["melt and quench of 2 cells with the learned potential PET-MAD, 64 runs (170 atoms): 3,708 to 6,446 s each on 4 vCPUs (AMD EPYC).", "r²SCAN relaxation, 128 runs (170 atoms): 111 to 1,023 s each on 16 vCPUs (AMD EPYC, Intel Xeon).", "HSE06 single point, 4 runs (170 atoms): 633 to 946 s each on 16 vCPUs (AMD EPYC, Intel Xeon)."]}